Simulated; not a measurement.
{"formula": "LiPt", "space_group": "P-6m2", "property": "plasma frequency and Fermi velocity", "method": {"name": "r²SCAN", "program": "The DFT code and BoltzTraP2 26.3.1", "known_error": "In our tests on 28 metals, its plasma frequencies missed the measured ones by 13% in the median and were mostly too high, most of all in the magnets Fe and FeSn, at 1.7 and 2.6 times the measured."}, "notes": ["BoltzTraP2 interpolated the bands from 549 irreducible k-points. The sums over the Fermi surface are at 300 K, without spin–orbit coupling. The plasma frequency is Drude's, unscreened. All electrons are taken to have one mean free path λ, which isn't calculated. Correlations that make electrons heavier are left out."], "values": {"plasma_frequency_eV": 7.14, "rms_fermi_velocity_1e5_m_per_s": 9.66, "resistivity_times_mean_free_path_1e-16_ohm_m2": 9.62, "lowest_plasma_frequency_eV": 3.43, "highest_plasma_frequency_eV": 8.4, "resistivity_times_mean_free_path_along_best_axis_1e-16_ohm_m2": 7.1, "resistivity_times_mean_free_path_along_worst_axis_1e-16_ohm_m2": 33.3}, "structure": {"cell": {"a": 2.74, "c": 4.181}, "sites": [["Li", "1a", 0, 0, 0], ["Pt", "1d", "1/3", "2/3", 0.5]], "relaxed_in": "r²SCAN", "starting_structure": "a measured one from the Crystallography Open Database"}, "ground_state": {"method": "r²SCAN", "program": "dft", "energy_above_hull_meV_per_atom": 0, "magnetic_order": "none"}, "notes_on_the_results": {"notes": ["The plasma frequency is 8.40 eV in the ab plane and 3.43 along c, with a root mean square of 7.14. On their own k-mesh, these sums have 0.28 states per eV and atom at the Fermi level.", "The resistivity times λ is 7.10 × 10⁻¹⁶ Ω m² in the ab plane and 33.3 along c, with a harmonic mean of 9.62."]}, "run_times": {"this_property": ["r²SCAN single point with band energies, 3 runs (2 atoms, 1,960 k-points): from 7 s (bands at 198 k-points) to 7 s (bands at 320 k-points) on 4 vCPUs (AMD EPYC), summing to 21 s.", "BoltzTraP2, band interpolation and Boltzmann transport, 2 runs (2 atoms, 3 bands): 6 s (198 irreducible k-points) and 6 s (549 irreducible k-points) on 4 vCPUs (Intel Xeon).", "Together these used 2.2 vCPU-minutes."]}}